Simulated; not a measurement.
{"material": "ZrO2, as a (101) film at -3% biaxial strain", "wanted": "its permittivity, stiffness and piezoelectric constants", "series": ["ZrO2, in a cell of 32 formula units, as a film at -3% strain: the film's plane changes", "Fluorite oxides, in a cell of 32 formula units, as a (101) film at -3% strain: the host changes", "ZrO2, in a cell of 32 formula units, as a (101) film: the strain changes"], "method": "Plane-wave PAW DFT in our DFT code, at 0 K, in a neutral periodic cell of 32 formula units, Zr32O64, with a smooth cutoff centred at 570 eV (510 in HSE06). Structures were searched with the learned potential PET-MAD, and relaxed on the forces of r²SCAN+rVV10. The film is a bulk cell with no surfaces, whose plane is held at this strain from the same composition's stress-free polar phase (positive is tensile). It can stretch and shear out of that plane. The other phases are clamped to that plane, each in the lowest of the orientations that fit it best. One that wasn't found may last in an orientation that fits less well. Values in r²SCAN, PBEsol and LDA are each relaxed again in that functional, on its own lattice. Gaps are between the last filled and the first empty level on four k-points that include Γ, after a search for lower electronic states, and HSE06's are on the r²SCAN+rVV10 structures. Optical permittivities and Born charges are by perturbation theory, on k-points that our DFT code refines. The ions' harmonic response, the stiffness and the Berry phases are by finite differences on the k-point (¼, ¼, ¼).", "definitions": "Permittivities are relative and at fixed strain, stiffnesses are at fixed field, and piezoelectric constants are the proper ones. All are those of one domain, with no part from moving walls, hopping defects or a change of phase. Axes 1, 2 and 3 are x, y and z, which lie along or near each cell's a, b and c. In the polar phase a is the long axis, and c points along the polarisation as counted from the fluorite structure. The tetragonal phase has a cell like the fluorite's, and its fourfold axis is that of its largest shift, which is usually a. d33f is along the normal of the film, with the plane across it clamped. A mean is a third of the trace. Stiffnesses are the slopes of the stress in the strained state, and C13 is that of σ3. The effective polar frequency is that at which one vibration with all the Born charges' strength would give the ions' part of the permittivity. The shifts are means along axis 3, for a field or a strain along it, and linearity is tested only there. Coordinations are Hoppe's effective ones.", "known_errors": ["Mean errors of r²SCAN+rVV10 against measurements at room temperature, with marks that were set beforehand: monoclinic and polar fluorites' static permittivity, 17% on 4 values (mark 25%); bulk yttria-stabilised zirconia's static permittivity, 21% on 4 values (mark 20%) and 44% on 1 change with doping, which misses; doped tetragonal and cubic films' static permittivity, 41% on 6 values (mark 25%), which misses; yttria-stabilised zirconia's optical permittivity, 9% on 1 value (mark 10%).", "For HfO2 and its alloys alone, the sizes were off by these amounts: static permittivity −31 to +145% (8 values).", "For ZrO2 and its alloys alone, the sizes were off by these amounts: static permittivity −11 to +27% (6 values); optical permittivity +9% (1 value).", "Laboratories differ by up to about half on these permittivities. Stiffnesses, piezoelectric constants, strained films and uncompensated vacancies weren't checked against measurements.", "Against denser k-meshes, in one or two doped cells, the semilocal permittivities, stiffnesses and e33 moved by 0.2% at most, and the shears' e by under 2%, but the one k-point splits tetragonal HfO2's two equal principal values by up to 6%.", "In 16 polar cells VASP, along our DFT code's patterns of shifts, differed on average by 2.9% in the ions' part of ε33, 3.7% in e33 and 0.6% in C33.", "In 3 doped hafnias, the standard deviation between two or three quasi-random arrangements was 0 to 2% in the monoclinic phase's mean static permittivity, 1 to 5% in the polar one's, 18 to 39% in the tetragonal one's and 7 to 43% in e33.", "In 5 doped zirconias, the standard deviation between two or three quasi-random arrangements was 0 to 1% in the monoclinic phase's mean static permittivity, 1 to 10% in the polar one's, 2 to 7% in the tetragonal one's and 3 to 32% in e33."], "phases": {"polar orthorhombic (Pca2₁)": {"mean_static_permittivity": {"r²SCAN+rVV10": 23.7, "r²SCAN": 24.5, "PBEsol": 24.9, "LDA": 23.3}, "static_permittivity_normal_to_the_film": {"r²SCAN+rVV10": 25.7, "r²SCAN": 26.6, "PBEsol": 26.7, "LDA": 24.6}, "static_permittivity_11_22_33": {"r²SCAN+rVV10": [20.7, 23.1, 27.3], "r²SCAN": [21.2, 23.9, 28.4], "PBEsol": [21.9, 24.9, 27.9], "LDA": [20.5, 23.4, 25.9]}, "mean_optical_permittivity": {"r²SCAN+rVV10": 5.08, "r²SCAN": 5.05, "PBEsol": 5.54, "LDA": 5.52}, "e33_C_per_m2": {"r²SCAN+rVV10": -2.29, "r²SCAN": -2.1, "PBEsol": -2.18, "LDA": -2.47}, "e31_C_per_m2": {"r²SCAN+rVV10": -1.49, "r²SCAN": -1.8, "PBEsol": -1.43, "LDA": -1.11}, "e32_C_per_m2": {"r²SCAN+rVV10": -2.74, "r²SCAN": -2.75, "PBEsol": -2.6, "LDA": -2.52}, "e15_C_per_m2": {"r²SCAN+rVV10": -0.24, "r²SCAN": -0.3, "PBEsol": -0.24, "LDA": -0.17}, "e24_C_per_m2": {"r²SCAN+rVV10": 0.7, "r²SCAN": 0.71, "PBEsol": 0.74, "LDA": 0.73}, "d33f_pm_per_V": {"r²SCAN+rVV10": -7.66, "r²SCAN": -8.97, "PBEsol": -7.69, "LDA": -6.61}, "C11_C22_C33_GPa": {"r²SCAN+rVV10": [434, 361, 368], "r²SCAN": [411, 365, 378], "PBEsol": [418, 351, 359], "LDA": [455, 365, 361]}, "C23_C13_C12_GPa": {"r²SCAN+rVV10": [129, 134, 193], "r²SCAN": [130, 125, 180], "PBEsol": [128, 135, 189], "LDA": [133, 153, 212]}, "C44_C55_C66_GPa": {"r²SCAN+rVV10": [96, 100, 145], "r²SCAN": [94, 92, 139], "PBEsol": [89, 94, 137], "LDA": [94, 104, 147]}, "gap_eV": {"r²SCAN+rVV10": 4.4, "r²SCAN": 4.4, "PBEsol": 3.85, "LDA": 3.88, "HSE06": 5.51}, "lattice_constants_A": {"r²SCAN+rVV10": [5.271, 4.909, 5.075], "r²SCAN": [5.286, 4.92, 5.093], "PBEsol": [5.259, 4.899, 5.064], "LDA": [5.218, 4.866, 5.02]}, "what_explains_them_in_r²SCAN+rVV10": {"angles_deg": [90.0, 86.7, 90.0], "volume_per_cation_site_A3": 32.78, "density_g_per_cm3": 6.243, "by_element": {"Zr": {"coordination": 6.7, "bond_A": 2.125, "bader_charge_e": 2.68, "mean_born_charge_e": 5.37, "shift_against_O_pm_per_MV_per_cm": 0.9, "shift_against_O_pm_per_percent_of_strain": -1.48}, "O": {"coordination": 3.4, "bond_A": 2.123, "bader_charge_e": -1.34, "mean_born_charge_e": -2.69}}, "mean_stress_in_the_plane_GPa": -12.6, "anions'_mean_polar_shift_A": 0.314, "effective_polar_frequency_per_cm": 323, "ions'_part_of_the_permittivity_33": {"linear": 22.3, "between fields of ±1 MV/cm": 22.3}, "with_the_ions_clamped": {"e33_C_per_m2": 0.66, "C33_GPa": 439}, "ions'_part_of_e33_C_per_m2": {"linear": -2.95, "between strains of ±0.5%": -2.95}}}, "tetragonal (P4₂/nmc)": {"orientation": "It has its fourfold axis at about 45° to the film's normal.", "mean_static_permittivity": {"r²SCAN+rVV10": 34.3, "r²SCAN": 36.6, "PBEsol": 36.6, "LDA": 32.0}, "static_permittivity_normal_to_the_film": {"r²SCAN+rVV10": 36.9, "r²SCAN": 39.4, "PBEsol": 39.5, "LDA": 34.1}, "static_permittivity's_principal_values": {"r²SCAN+rVV10": [17.5, 36.2, 49.2], "r²SCAN": [17.2, 38.4, 54.1], "PBEsol": [18.8, 38.5, 52.5], "LDA": [19.5, 33.9, 42.6]}, "mean_optical_permittivity": {"r²SCAN+rVV10": 5.09, "r²SCAN": 5.05, "PBEsol": 5.57, "LDA": 5.6}, "gap_eV": {"r²SCAN+rVV10": 4.62, "r²SCAN": 4.65, "PBEsol": 4.03, "LDA": 3.96, "HSE06": 5.73}, "lattice_constants_A": {"r²SCAN+rVV10": [5.226, 4.909, 5.118], "r²SCAN": [5.259, 4.92, 5.134], "PBEsol": [5.203, 4.899, 5.106], "LDA": [5.127, 4.866, 5.06]}, "share_of_Hf_and_Zr_with_eight_bonds_of_those_that_vacancies_allow": {"r²SCAN+rVV10": 1.0, "r²SCAN": 1.0, "PBEsol": 1.0, "LDA": 1.0}, "what_explains_them_in_r²SCAN+rVV10": {"angles_deg": [90.0, 86.7, 90.0], "volume_per_cation_site_A3": 32.77, "density_g_per_cm3": 6.244, "by_element": {"Zr": {"coordination": 6.6, "bond_A": 2.133, "bader_charge_e": 2.69, "mean_born_charge_e": 5.44, "shift_against_O_pm_per_MV_per_cm": 1.62}, "O": {"coordination": 3.3, "bond_A": 2.133, "bader_charge_e": -1.35, "mean_born_charge_e": -2.72}}, "mean_stress_in_the_plane_GPa": -10.8, "anions'_mean_tetragonal_shift_along_a_b_c_A": [0.26, 0.0, 0.0], "effective_polar_frequency_per_cm": 259, "ions'_part_of_the_permittivity_33": {"linear": 43.5, "between fields of ±1 MV/cm": 43.6}}}, "monoclinic (P2₁/c)": {"orientation": "It has its long axis (when stress-free) at about 45° to the film's normal, its twofold axis in the film's plane and the normal within its acute angle.", "mean_static_permittivity": {"r²SCAN+rVV10": 24.4, "r²SCAN": 25.4, "PBEsol": 25.0, "LDA": 23.0}, "static_permittivity_normal_to_the_film": {"r²SCAN+rVV10": 22.0, "r²SCAN": 22.1, "PBEsol": 22.7, "LDA": 21.8}, "static_permittivity's_principal_values": {"r²SCAN+rVV10": [17.4, 22.1, 33.7], "r²SCAN": [17.6, 22.8, 35.6], "PBEsol": [18.4, 22.7, 33.8], "LDA": [17.9, 21.1, 30.1]}, "mean_optical_permittivity": {"r²SCAN+rVV10": 4.88, "r²SCAN": 4.85, "PBEsol": 5.31, "LDA": 5.3}, "gap_eV": {"r²SCAN+rVV10": 4.66, "r²SCAN": 4.69, "PBEsol": 4.11, "LDA": 4.04, "HSE06": 5.78}, "lattice_constants_A": {"r²SCAN+rVV10": [5.229, 4.909, 5.479], "r²SCAN": [5.242, 4.92, 5.499], "PBEsol": [5.223, 4.899, 5.469], "LDA": [5.187, 4.866, 5.416]}, "what_explains_them_in_r²SCAN+rVV10": {"angles_deg": [90.0, 83.1, 90.0], "volume_per_cation_site_A3": 34.9, "density_g_per_cm3": 5.862, "by_element": {"Zr": {"coordination": 6.3, "bond_A": 2.122, "bader_charge_e": 2.69, "mean_born_charge_e": 5.37, "shift_against_O_pm_per_MV_per_cm": 0.51}, "O": {"coordination": 3.2, "bond_A": 2.126, "bader_charge_e": -1.34, "mean_born_charge_e": -2.69}}, "mean_stress_in_the_plane_GPa": -3.5, "effective_polar_frequency_per_cm": 309, "ions'_part_of_the_permittivity_33": {"linear": 13.4, "between fields of ±1 MV/cm": 13.4}}}}, "changes": {"from": "ZrO2, as a (101) film at 0% biaxial strain", "the polar phase's static permittivity normal to the film": {"r²SCAN+rVV10": 1.6, "r²SCAN": 1.8, "PBEsol": 1.6, "LDA": 1.1, "methods_agree_on_the_sign": "yes"}, "the polar phase's e33, in C/m²": {"r²SCAN+rVV10": -0.63, "r²SCAN": -0.61, "PBEsol": -0.62, "LDA": -0.69, "methods_agree_on_the_sign": "yes"}, "the polar phase's d33 with its plane clamped, in pm/V": {"r²SCAN+rVV10": -3.52, "r²SCAN": -4.43, "PBEsol": -3.65, "LDA": -3.12, "methods_agree_on_the_sign": "yes"}, "the tetragonal phase's static permittivity normal to the film, with its fourfold axis at about 45° to the film's normal": {"r²SCAN+rVV10": -3.7, "r²SCAN": -7.0, "PBEsol": -3.5, "LDA": -0.7, "methods_agree_on_the_sign": "yes"}}, "r²SCAN+rVV10_structure_of_the_polar_phase": {"cell_A": [[10.539, 0.0, 0.284], [0.0, 9.818, 0.0], [0.313, 0.0, 10.145]], "fractional_positions": {"Zr": "0.9834 0.9913 0.9997; 0.9834 0.9913 0.4997; 0.0166 0.7609 0.7506; 0.0166 0.7609 0.2506; 0.9834 0.4912 0.9997; 0.9834 0.4912 0.4997; 0.0166 0.2609 0.7506; 0.0166 0.2609 0.2506; 0.7666 0.9891 0.7506; 0.7666 0.9891 0.2506; 0.7334 0.7587 0.9997; 0.7334 0.7587 0.4997; 0.7666 0.4891 0.7506; 0.7666 0.4891 0.2506; 0.7334 0.2587 0.9997; 0.7334 0.2587 0.4997; 0.4834 0.9913 0.9997; 0.4834 0.9912 0.4997; 0.5166 0.7609 0.7506; 0.5166 0.7609 0.2506; 0.4834 0.4913 0.9997; 0.4834 0.4912 0.4997; 0.5166 0.2609 0.7506; 0.5166 0.2609 0.2506; 0.2666 0.9891 0.7506; 0.2666 0.9891 0.2506; 0.2334 0.7587 0.9997; 0.2334 0.7587 0.4997; 0.2666 0.4891 0.7506; 0.2666 0.4891 0.2506; 0.2334 0.2587 0.9997; 0.2334 0.2587 0.4997", "O": "0.8691 0.8537 0.8755; 0.8826 0.8512 0.6252; 0.8691 0.8537 0.3755; 0.8826 0.8512 0.1252; 0.9356 0.5853 0.8125; 0.8126 0.5869 0.5637; 0.9356 0.5853 0.3125; 0.8126 0.5869 0.0637; 0.8691 0.3537 0.8755; 0.8826 0.3512 0.6252; 0.8691 0.3537 0.3755; 0.8826 0.3512 0.1252; 0.9356 0.0853 0.8125; 0.8126 0.0869 0.5637; 0.9356 0.0853 0.3125; 0.8126 0.0869 0.0637; 0.6191 0.8963 0.8755; 0.6326 0.8988 0.6252; 0.6191 0.8963 0.3755; 0.6326 0.8988 0.1252; 0.6855 0.6647 0.8124; 0.5625 0.6632 0.5637; 0.6855 0.6647 0.3124; 0.5625 0.6632 0.0637; 0.6191 0.3963 0.8755; 0.6326 0.3988 0.6252; 0.6191 0.3963 0.3755; 0.6326 0.3988 0.1252; 0.6855 0.1647 0.8124; 0.5625 0.1632 0.5637; 0.6855 0.1647 0.3124; 0.5625 0.1632 0.0637; 0.3691 0.8537 0.8755; 0.3826 0.8512 0.6252; 0.3691 0.8537 0.3755; 0.3826 0.8512 0.1252; 0.4356 0.5853 0.8125; 0.3126 0.5869 0.5637; 0.4356 0.5853 0.3125; 0.3126 0.5869 0.0637; 0.3691 0.3537 0.8755; 0.3826 0.3512 0.6252; 0.3691 0.3537 0.3755; 0.3826 0.3512 0.1252; 0.4356 0.0853 0.8125; 0.3126 0.0869 0.5637; 0.4356 0.0853 0.3125; 0.3126 0.0869 0.0637; 0.1191 0.8963 0.8755; 0.1326 0.8988 0.6252; 0.1191 0.8963 0.3755; 0.1326 0.8988 0.1252; 0.1855 0.6647 0.8124; 0.0625 0.6632 0.5637; 0.1855 0.6647 0.3124; 0.0625 0.6632 0.0637; 0.1191 0.3963 0.8755; 0.1326 0.3988 0.6252; 0.1191 0.3963 0.3755; 0.1326 0.3988 0.1252; 0.1855 0.1647 0.8124; 0.0625 0.1632 0.5637; 0.1855 0.1647 0.3124; 0.0625 0.1632 0.0637"}}, "notes_on_the_results": {"doubts": ["In every method the monoclinic cell lies 37 to 40% of the way from the pure phase to the tetragonal phase, so its permittivity can be far from an undistorted one's."]}, "run_times": ["one phase's search with PET-MAD, and its r²SCAN+rVV10 relaxations in our DFT code, 3 runs (96 atoms): 53 to 91 s each on 4 vCPUs (AMD EPYC).", "one phase's r²SCAN+rVV10 relaxations in our DFT code as a clamped film, with starts and steps from PET-MAD, 3 runs (96 atoms): 46 to 289 s each on 8 vCPUs (Intel Xeon).", "r²SCAN+rVV10 relaxations and responses to fields and strains, for 3 phases, in our DFT code (96 atoms): 2,081 s on 16 vCPUs (AMD EPYC).", "the phases relaxed again in r²SCAN, in our DFT code, with steps from PET-MAD (96 atoms): 401 s on 8 vCPUs (Intel Xeon).", "r²SCAN relaxations and responses to fields and strains, for 3 phases, in our DFT code (96 atoms): 1,169 s on 16 vCPUs (AMD EPYC).", "the phases relaxed again in PBEsol, in our DFT code, with steps from PET-MAD (96 atoms): 113 s on 8 vCPUs (AMD EPYC).", "PBEsol relaxations and responses to fields and strains, for 3 phases, in our DFT code (96 atoms): 1,008 s on 16 vCPUs (AMD EPYC).", "the phases relaxed again in LDA, in our DFT code, with steps from PET-MAD (96 atoms): 268 s on 8 vCPUs (Intel Xeon).", "LDA relaxations and responses to fields and strains, for 3 phases, in our DFT code (96 atoms): 890 s on 16 vCPUs (AMD EPYC).", "HSE06 single points in our DFT code, with a search for lower electronic states (96 atoms): 683 s on 16 vCPUs (Intel Xeon)."]}